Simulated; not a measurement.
{"formula": "CaIn2SnO6", "space_group": "R3", "property": "effective masses", "method": {"name": "r²SCAN without spin–orbit coupling or phonons, as the bare bands' conductivity masses, averaged over each edge's carriers at 300 K", "program": "The DFT code and BoltzTraP2 26.3.1", "known_error": "We have no test on bands as narrow as its holes', whose masses depend strongly on the functional, and whose real carriers often hop as small polarons, while in our tests the electrons' masses of 12 semiconductors were 8% off HSE06's."}, "notes": ["A carrier's mass is the harmonic mean over directions.", "The distance to the next band is the least at one k-point, among the states within 0.1 eV of the edge.", "Coordinates of k are in the reciprocal axes of the conventional cell.", "The remaining notes are on the crystal's structure and ground state.", "The gap of an oxide of Zn, Cd, In or tetravalent Sn in r²SCAN is often half the real one."], "structure": {"cell": {"a": 5.53, "c": 14.744}, "sites": [["Ca", "3a", 0, 0, 0], ["In", "3a", 0, 0, 0.2156], ["In", "3a", 0, 0, 0.7206], ["Sn", "3a", 0, 0, 0.5128], ["O", "9b", 0.0118, 0.3579, 0.7827], ["O", "9b", 0.0635, 0.6897, 0.2755]], "relaxed_in": "r²SCAN", "starting_structure": "a calculated one from the Alexandria database"}, "values": {"electron_mass_mₑ": 0.27, "electron_masses_by_direction_mₑ": {"in the ab plane": 0.27, "along c": 0.29}, "electron_density_of_states_mass_mₑ": 0.27, "effective_density_of_conduction_states_at_300_K_per_cm3": 3.5e+18, "conduction_bottom_at": "Γ", "distance_to_the_next_conduction_band_eV": 4.28, "hole_mass_mₑ": 6.1, "hole_masses_by_direction_mₑ": {"in the ab plane": 5.4, "along c": 8.4}, "hole_density_of_states_mass_mₑ": 16, "effective_density_of_valence_states_at_300_K_per_cm3": 1.6e+21, "valence_top_at": "near k = (0.53, −0.25, 0.44)", "distance_to_the_next_valence_band_eV": 0.01}, "ground_state": {"method": "r²SCAN", "program": "dft", "energy_above_hull_meV_per_atom": 35, "magnetic_order": "none"}, "run_times": {"this_property": ["r²SCAN single point with band energies, 2 runs (10 atoms, 4×4×4 k-mesh): 7 s (bands at 1 k-point) and 14 s (bands at 74 k-points) on 4 vCPUs (AMD EPYC).", "r²SCAN single point with band energies, 4 runs (10 atoms, 4×4×4 k-mesh): from 10 s to 17 s (both of those: bands at 320 k-points) on 16 vCPUs (AMD EPYC), summing to 54 s.", "BoltzTraP2, band interpolation and Boltzmann transport (10 atoms, 6 bands, 613 irreducible k-points): 6 s on 4 vCPUs (AMD EPYC).", "Together these used 16 vCPU-minutes."]}}